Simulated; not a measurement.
{"formula": "Ca2TiIr4Ge3", "space_group": "P-4m2", "property": "optical response and colour of a metal", "method": {"name": "r²SCAN", "program": "dft", "known_error": "In our tests on 21 metals, its reflectance near 633 nm missed the measured one by 4 percentage points in the median, but by 19 to 28 in copper, TiN and AuAl₂, and in an earlier test by 38 in VN."}, "notes": ["The spectrum is that of independent particles, without local fields or spin–orbit coupling. The free electrons' damping isn't calculated, but taken as 0.1 eV. The transitions between bands are smeared by 0.1 eV, and their lifetimes, which would smooth peaks and dips, are left out.", "A reflectance is a flat surface's at normal incidence, and the colour is that of its mirror reflection in daylight. They and ε are means over polarisations. The film is free-standing and has that mean ε, and the sunlight is AM1.5G. The sphere is far smaller than the wavelength, and a value for a range is a mean over photon energy. The dip is the lowest clear local minimum from 390 to 750 nm, and its place is only rough.", "The lowest plasmon is taken as the first energy at which ε₁ rises through zero with an ε₂ under 2, or under 5 if that zero is sharp. The strongest peak of energy loss can lie far higher. Over 8 eV ε₁ often grazes zero, so the plasmon can be many eV wide, and another zero could have counted. Its energy hasn't been tested against measurement."], "values": {"unscreened_plasma_energy_of_free_electrons_eV": 3.09, "least_unscreened_plasma_energy_over_polarisations_eV": 1.7, "polarisation_of_plasmon_and_onset": "across c", "lowest_plasmon_eV": 15.91, "interband_onset_eV": null, "reflectance_percent": {"450 nm": 47, "550 nm": 44, "633 nm": 52, "650 nm": 52}, "permittivity_at_633_nm": {"ε1": 2.7, "ε2": 18}, "dip_in_reflectance": {"wavelength_nm": 520, "reflectance_percent": 41}, "interband_ε2": {"0.5 eV": 39, "0.75 eV": 26, "1 eV": 21, "1.25 eV": 19, "1.5 eV": 27, "2 eV": 17, "3 eV": 15, "5 eV": 8.1}, "colour_CIELAB": {"L*": 73, "a*": 8, "b*": -1, "C*": 8}, "sunlight_absorbed_by_an_opaque_piece_percent": 49, "daylight_through_a_10_nm_film_percent": 31, "width_of_hyperbolic_range_eV": 0.0, "absorption_of_a_small_sphere_in_water_um2_per_um3": {"400 to 700 nm": 13, "700 to 1350 nm": 5.1}, "mean_interband_ε2_from_800_to_2500_nm": 25}, "structure": {"cell": {"a": 4.108, "c": 10.707}, "sites": [["Ca", "2g", 0, 0.5, 0.2612], ["Ti", "1a", 0, 0, 0], ["Ir", "1c", 0.5, 0.5, 0.5], ["Ir", "1d", 0, 0, 0.5], ["Ir", "2g", 0, 0.5, 0.8621], ["Ge", "1b", 0.5, 0.5, 0], ["Ge", "2g", 0, 0.5, 0.6274]], "relaxed_in": "r²SCAN", "starting_structure": "a calculated one from the Alexandria database"}, "ground_state": {"method": "r²SCAN", "program": "dft", "energy_above_hull_meV_per_atom": 8, "magnetic_order": "none"}, "notes_on_the_results": {"notes": ["The free electrons' plasma energy is 3.09 eV (3.6 across c and 1.7 along c). The plasmon is given for light polarised across c, where the crystal conducts best. That polarisation's ε₁ first rises through zero at 0.97 eV, but with an ε₂ of 16 that is too damped to count as a plasmon. The lowest zero that is sharp, or has little loss, is the plasmon at 15.91 eV.", "Up to 8 eV, the mean ε₂ of the transitions between bands has local peaks of 28 at 1.5 eV and 18 at 2.8 eV. For light polarised across c, the ε₂ of the transitions between bands is already over 1 at 0.3 eV, the lowest energy that is looked at, so no onset is given. A clear window, in which it stays under 1 just above the plasmon, is looked for only where the plasmon lies under 5 eV.", "At 633 nm, by axis, ε is 6.9 + 19i across c and −5.7 + 17i along c. Depending on the polarisation, it reflects 48% across c and 59% along c, a contrast of 11 points.", "Between 0.5 and 5 eV, a small sphere of it in water absorbs with its most prominent peak at 2.27 eV, where its cross-section for each volume is 15 μm² per μm³ and ε is −0.40 + 10i for the polarisation that absorbs most. By 5 eV that cross-section has risen further, to 60. The sphere's plasmon needs ε₁ near −3.5 and a small ε₂.", "From 1.50 eV to 2.28 eV, ε₁ is negative for one polarisation and positive for another, and that is the widest of several such stretches. But to count as hyperbolic it has to be larger in size than ε₂ in both, and no such range is 0.05 eV wide. Within that stretch it comes nearest at 1.68 eV, where ε is 11 + 17i across c and −13 + 27i along c."]}, "run_times": {"this_property": ["r²SCAN single point with independent-particle optics (10 atoms, 324 k-points, 162-point k-mesh for the optics, 163 bands, k·p interpolation between the k-points): 2.1 min on 4 vCPUs (AMD EPYC)."]}}